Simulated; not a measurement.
{"material": "amorphous Hf₃₉Al₂₁La₂₀Ti₂₀ oxide", "nominal_atomic_percent": {"Al": 7.51, "Hf": 13.95, "La": 7.16, "O": 64.22, "Ti": 7.16}, "how_its_cells_were_made": "The learned potential PET-MAD-S 1.6 cooled 6 melts of about 100 atoms (starting temperature 4000 to 4500 K) at 88 to 99 K/ps, with its pressure corrected to DFT's, to 45% of their starting temperature, and then to 300 K in a few ps. VASP, in r²SCAN+rVV10 without spin, then relaxed each glass's atoms and volume at 0 K. Springs kept the hot anions from pairing. So fast a quench leaves more disorder than a real glass has, and the composition may really crystallise or unmix.", "cell": "Number 4 of 6. One cell's values scatter about the glass's.", "atoms_in_the_cell": {"Al": 8, "Hf": 14, "La": 6, "O": 63, "Ti": 7}, "structure": {"method": "A learned potential's quench, last relaxed in r²SCAN+rVV10 by our DFT code.", "cubic_cell_side_angstrom": 10.668, "positions_angstrom": {"Al": [[2.26, 4.46, 6.82], [9.54, 4.35, 0.03], [6.87, 8.6, 0.46], [10.06, 4.09, 8.1], [7.74, 6.31, 4.53], [2.43, 1.66, 8.12], [8.88, 6.81, 1.98], [5.34, 0.28, 8.87]], "Hf": [[7.96, 10.47, 6.83], [7.93, 0.53, 3.56], [5.36, 5.75, 6.11], [7.95, 0.78, 10.61], [2.67, 4.48, 3.52], [7.42, 3.47, 1.98], [7.96, 3.35, 5.33], [8.01, 6.98, 8.11], [10.54, 9.77, 1.47], [0.64, 6.66, 9.12], [4.25, 2.96, 0.35], [0.91, 2.19, 0.24], [10.46, 10.08, 8.94], [3.61, 9.22, 7.07]], "La": [[4.63, 6.77, 9.31], [6.63, 3.57, 8.61], [5.3, 6.33, 2.41], [0.53, 0.93, 5.43], [4.76, 1.81, 5.65], [3.34, 9.59, 0.58]], "O": [[1.43, 0.67, 1.52], [6.19, 10.06, 2.93], [2.21, 7.12, 10.42], [6.4, 10.18, 10.2], [0.41, 5.5, 0.17], [1.02, 0.66, 8.02], [1.08, 2.65, 3.75], [7.68, 5.87, 6.18], [7.32, 7.54, 1.88], [7.25, 4.77, 3.74], [0.66, 5.32, 2.93], [4.51, 7.52, 6.83], [9.88, 8.02, 8.82], [1.78, 7.94, 7.8], [2.61, 2.26, 9.74], [6.13, 3.69, 6.26], [3.85, 4.96, 7.23], [8.61, 5.15, 1.39], [2.95, 5.92, 2.08], [8.81, 2.67, 3.4], [2.0, 9.57, 5.85], [7.4, 1.43, 1.75], [0.96, 4.99, 7.91], [7.45, 8.65, 7.34], [1.72, 8.64, 2.19], [1.08, 7.69, 4.63], [8.88, 1.26, 5.55], [9.26, 5.39, 9.05], [10.25, 6.75, 6.43], [2.18, 2.69, 6.71], [4.79, 10.02, 5.61], [7.11, 7.43, 9.81], [8.78, 3.37, 7.21], [9.9, 10.55, 3.23], [4.73, 4.55, 10.01], [3.61, 2.71, 3.84], [9.22, 6.8, 3.76], [10.49, 3.18, 9.51], [6.69, 1.92, 4.43], [3.84, 0.72, 7.7], [8.51, 9.65, 0.78], [2.48, 0.14, 3.83], [8.01, 3.14, 10.6], [10.33, 3.27, 1.36], [6.39, 0.84, 7.5], [6.23, 7.21, 4.51], [7.52, 9.73, 4.96], [2.45, 3.18, 1.51], [4.26, 9.38, 8.98], [10.1, 9.7, 6.72], [5.04, 8.04, 0.71], [1.03, 9.48, 10.36], [1.72, 5.07, 5.25], [6.28, 5.79, 8.08], [10.09, 0.73, 0.05], [5.5, 3.81, 1.75], [4.03, 8.34, 3.6], [8.7, 0.35, 8.68], [4.29, 5.28, 4.4], [4.07, 1.07, 1.5], [10.3, 7.65, 1.4], [5.44, 1.84, 9.8], [9.8, 4.4, 4.88]], "Ti": [[10.39, 3.63, 3.16], [2.77, 1.53, 2.63], [0.6, 8.31, 6.41], [0.07, 6.03, 4.78], [2.41, 8.94, 3.9], [1.37, 6.62, 1.35], [5.82, 9.11, 4.35]]}}, "density": {"method": "The volume that VASP's r²SCAN+rVV10 gave after the learned potential's quench.", "known_error": "It was 4% from the measured density (root mean square) in 45 oxide glasses and dense films.", "g_per_cm3": 6.69}, "thermal_conductivity": {"method": "Calculated by the harmonic theory of Allen and Feldman, in r²SCAN+rVV10 without spin, by our plane-wave PAW DFT code. That relaxed the cell's atoms again at its volume, to 0.003 eV/Å, and found its force constants by perturbation theory, at 500 eV and Γ. They were interpolated to 4×4×4 wavevectors, with the long-ranged forces of the Born charges. A mode's diffusivity sums its couplings to the others by the heat flux, and we gave that sum's delta function a Gaussian's standard deviation of 1.2 meV, which is four spacings of the lower half of the modes. The modes have Bose–Einstein statistics, and the structure is frozen at every temperature. Anharmonicity, the long free paths of sound waves, any electrons' heat and a film's interfaces are left out.", "known_error": "It usually reads low, and it failed its check on films. For about 55 bulk oxide glasses at room temperature, it gave a median 0.8 of the measured value, and 0.65 to 1.1 for eight in ten. About a quarter of those were measured as diffusivities, which we multiplied by our own heat capacities. For 19 oxide and nitride films the median was 0.8 too, but that range was 0.5 to 1.6, and it predicted the changes between one laboratory's films no better than assuming none. In–Zn and In–Ga–Zn oxides read 0.45 to 0.75, and no oxide of Hf or Zr could be checked. Other temperatures are nearly unchecked, and the cold values can be much lower still, as Si₃N₄'s was at 100 K.", "at_300_k_w_per_m_k": 0.823, "along_x_y_and_z_at_300_k_w_per_m_k": [0.802, 0.827, 0.839], "by_temperature_w_per_m_k": {"100 K": 0.384, "150 K": 0.542, "200 K": 0.665, "250 K": 0.756, "300 K": 0.823, "400 K": 0.907, "500 K": 0.955, "600 K": 0.985}}, "dielectric_response": {"method": "Perturbation theory in r²SCAN+rVV10 by our DFT code, on a shifted 2×2×2 mesh, with the ions' part from the harmonic modes at Γ. One soft mode can dominate that part in a cell.", "known_error": "These weren't themselves checked against measurements. In 356 oxide cells both constants were a median 2% above those of a method in VASP, whose static constant erred by about 25% against measured oxides. That one was 1.6 to 1.8 times too high for five of nine films with much La or Zr, and only 0.4 to 0.6 of the four highest measured constants, those of Nb₂O₅, SrTa₂O₆, LaLuO₃ and a bismuth borate.", "electronic_dielectric_constant": 4.21, "static_dielectric_constant": 17.9, "mean_born_charges_e": {"Al": 2.99, "Hf": 4.89, "La": 4.31, "O": -2.39, "Ti": 4.59}}, "run_times": ["r²SCAN+rVV10 relaxation, perturbation theory with a field and Allen–Feldman sums in our DFT code (98 atoms): 717 s on 16 vCPUs (AMD EPYC)."]}